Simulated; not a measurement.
{"formula": "Co5MnSe8", "space_group": "F-43m", "property": "relaxed structure and formation energy", "method": {"name": "r²SCAN", "program": "dft", "known_error": "On compounds other than oxides and halides in our tests, it missed measured formation enthalpies by 0.06 eV per atom and volumes by 1.6% on average. Its competing phases and elements may have used any of our builds. Put on one zero, their energies agreed within 0.13 meV per atom in nine of ten, but about one magnetic run in fifty ended in another state."}, "notes": ["A learned potential took the relaxation's first steps, and DFT finished it. No distortion of lower symmetry was looked for, except any that an order of spins or orbitals brings, so the crystal may be unstable against one.", "The hull is built from a list of measured and predicted phases of these elements, in the same method. Most of those were relaxed by a learned potential and then loosely by DFT, which in a few left the potential's cell as it was.", "In our tests the cohesive energies of 22 transition metals missed by 0.4 eV per atom on average, and a compound carries its elements' errors in proportion.", "A label such as Co1 counts that element's sites, in the structure's order.", "Our list of phases has no other structure of this formula, so none was compared.", "r²SCAN's large moments can open a gap in a chalcogenide or pnictide of Fe, Co or Ni that is really a metal, as FeSe is, though a real gap may also be over twice as wide.", "r²SCAN can choose the wrong magnetic order, or give one to a crystal that really has none."], "values": {"formation_energy_eV_per_atom": -0.407, "energy_above_hull_meV_per_atom": 18, "cohesive_energy_eV_per_atom": 3.77, "band_gap_eV": 0.35, "gap_is_direct": false, "least_direct_gap_eV": 0.58, "density_g_per_cm3": 6.36, "volume_Å3_per_atom": 18.31, "magnetic_order": "ferrimagnetic", "kind_of_order_is_decided_in_this_method": true, "net_moment_μB_per_formula_unit": 2.0, "dimensions_of_bonding": 3, "is_polar": false, "nearest_neighbours_Å": {"Co–Se": 2.38, "Mn–Se": 2.44}, "neighbours": {"Co1": "4 Se at 2.40 Å [CoSe₄ tetrahedron]", "Co2": "6 Se (3 at 2.38 and 3 at 2.40 Å) [CoSe₆ octahedron, angles 83 to 97°]", "Mn": "4 Se at 2.44 Å [MnSe₄ tetrahedron]", "Se1": "3 Co at 2.38 Å and 1 Mn at 2.44 Å", "Se2": "4 Co at 2.40 Å"}, "shortest_distances_of_other_pairs_Å": {"Co–Co": 3.56}, "lowest_mixture_of_other_formulas": [{"formula": "Co3Se4", "space_group": "Fd-3m", "share_of_atoms": 0.75, "formation_energy_eV_per_atom": -0.339, "structure_is_from": "the Materials Project"}, {"formula": "MnSe", "space_group": "F-43m", "share_of_atoms": 0.143, "formation_energy_eV_per_atom": -0.94, "structure_is_from": "the Materials Project"}, {"formula": "CoSe2", "space_group": "Pnnm", "share_of_atoms": 0.107, "formation_energy_eV_per_atom": -0.335, "structure_is_from": "the Materials Project"}], "energy_above_that_mixture_meV_per_atom": 18}, "structure": {"cell": {"a": 10.084}, "sites": [["Co", "4a", 0, 0, 0], ["Co", "16e", 0.6252, 0.6252, 0.6252], ["Mn", "4c", 0.25, 0.25, 0.25], ["Se", "16e", 0.3896, 0.3896, 0.3896], ["Se", "16e", 0.8626, 0.8626, 0.8626]], "relaxed_in": "r²SCAN", "before_relaxation": {"source": "a calculated one from the Alexandria database", "space_group": "F-43m", "cell": {"a": 10.009}, "sites": [["Co", "4a", 0, 0, 0], ["Co", "16e", 0.6263, 0.6263, 0.6263], ["Mn", "4c", 0.25, 0.25, 0.25], ["Se", "16e", 0.3878, 0.3878, 0.3878], ["Se", "16e", 0.8653, 0.8653, 0.8653]]}}, "notes_on_the_results": {"notes": ["Through its 4 Se, Co1 shares corners with 12 Co (Co–Se–Co 121°). Through its 6 Se, Co2 shares edges with 6 Co, and corners with 3 Co (Co–Se–Co 121°) and 3 Mn. Through its 4 Se, Mn shares corners with 12 Co.", "The formation energy is relative to ferromagnetic fcc Co (lower in r²SCAN than its usual form), antiferromagnetic δ-Mn (lower in r²SCAN than its usual form) and trigonal Se.", "The MnSe in the mixture lies 40 meV per atom below its usual form, which is in space group Fm-3m (COD 1541251).", "The band gap is indirect, from L to X. Both edges of the gap belong to the majority spin. The least direct gap within one spin lies at X."]}, "run_times": {"relaxation_and_ground_state": ["The learned potential PET-OMat, first guess at the structure, which DFT may not use (14 atoms): 13 s on 4 vCPUs (AMD EPYC).", "r²SCAN single point, 13 runs (14 atoms, spin-polarised): from 23 s (4×4×4 k-mesh) to 86 s (5×5×5 k-mesh, light settings) on 4 vCPUs (AMD EPYC), summing to 8.7 min.", "r²SCAN single point, 2 runs (28 atoms, 64 k-points, spin-polarised, light settings): 30 to 34 s each on 16 vCPUs (AMD EPYC).", "r²SCAN relaxation (14 atoms, 6×6×6 k-mesh, spin-polarised, 5 steps): 27 s on 16 vCPUs (AMD EPYC).", "r²SCAN single point, 6 runs (14 atoms, spin-polarised): from 23 s to 51 s (both of those: 5×5×5 k-mesh, light settings) on 4 vCPUs (AMD EPYC), summing to 3.6 min.", "r²SCAN relaxation (14 atoms, 4×4×4 k-mesh, spin-polarised, 5 steps): 11 s on 16 vCPUs (AMD EPYC).", "r²SCAN single point with band energies, 2 runs (14 atoms, 6×6×6 k-mesh, spin-polarised): 19 s (bands at 21 k-points) and 23 s (bands at 33 k-points) on 16 vCPUs (AMD EPYC).", "r²SCAN single point with band energies, 2 runs (14 atoms, 6×6×6 k-mesh, spin-polarised): 26 s (bands at 4 k-points) and 32 s (bands at 6 k-points) on 4 vCPUs (AMD EPYC).", "Together these used 93 vCPU-minutes."]}}